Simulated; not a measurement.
{"material": "amorphous SiO₂/largely crystalline HfO₂ with an oxide layer of 50% In and 50% Sc", "family": "dipole layers between amorphous silica and largely crystalline hafnia", "design": {"dopant": "In", "codopant": "Sc", "share": 50}, "added_cations_1e14_per_cm2": {"In": 3.63, "Sc": 3.63}, "method": "Learned potentials made this structure. NEP89 quenched the two films, and PET-MAD relaxed them, and then, with every mass set to 25 u, melted the middle of the stack at 5000 K, held it at 3200 K for 4.5 ps, cooled it to 1400 K in 9 ps and then to 100 K, and relaxed it. r²SCAN at 500 eV (PAW, Γ point, dipole correction) then relaxed it for up to 12 steps, towards 0.12 eV/Å. Atoms tagged 0 stayed where the potentials put them, and those tagged 2 moved as one body. The undoped stacks' and crystalline oxides' values were calculated beforehand in the DFT code, with the same PAW files. A threshold shift is the vacuum step of a blank, which is the same stack with a layer of HfO₂, less this stack's.", "check_against_measurements": "This method missed its check: for six elements, differences between mean shifts were 0.32 V off, where 0.25 was allowed and predicting no change gives 0.44. That supports a large change's direction, and not its size. The other quantities are unchecked. No measured shift was compared for In. Measured with Sc alone, in other stacks: −0.05 V for a whole film of its oxide, with fixed charge taken out (Adachi et al., ECS Transactions 11(4), 157, 2007).", "limits": "There is no silicon channel, gate metal or fixed charge, and the layer was put at the interface by hand. The potentials have no explicit long-range electrostatics. PET-MAD's energies favour large dipoles more than r²SCAN's do, so it probably exaggerates differences between layers. The slab's free faces can set its gap. The melt's height is fixed by an assumed volume for each oxide, which the added thickness mostly repeats.", "note": "This is one small glass. Its step scatters from glass to glass by 0.6 to 1.2 V, depending on the layer, so only the mean of many is a prediction. A state's shares are as the DFT code divides it among the atoms, and another division would give other shares.", "zero_of_the_shifts": "The blank only adds HfO₂ to HfO₂, which should shift nothing, yet its vacuum step lies 0.26 ± 0.05 V from that of the stack with no layer, for an unknown cause. So the zero of these shifts is unsure by about that much, and those from the blank were mostly more negative than the measured ones. This layer's mean shift is negative from the blank and positive from the stack with no layer, so the calculation doesn't show which way it moves a threshold.", "threshold_shift_of_all_cells_V": {"mean": -0.08, "standard_error": 0.066, "cells": 127, "mean_from_the_stack_with_no_layer": 0.192}, "r2SCAN": {"vacuum_step_hafnia_less_silica_eV": -1.181, "slab_gap_eV": 3.588, "highest_filled_state_shares": {"O": 0.94, "Si": 0.01, "Hf": 0.02, "Sc": 0.02, "In": 0.01}, "lowest_empty_state_shares": {"O": 0.55, "Si": 0.03, "Hf": 0.06, "Sc": 0.02, "In": 0.34}, "threshold_shift_V": -0.673, "largest_force_left_eV_per_angstrom": 0.077, "dopants": {"In": {"effective_coordination_number": 4.65, "oxygen_bond_angstrom": 2.109, "share_of_its_oxygens_on_Si": 0.38, "share_of_its_oxygens_on_Hf": 0.5}, "Sc": {"effective_coordination_number": 5.07, "oxygen_bond_angstrom": 2.079, "share_of_its_oxygens_on_Si": 0.26, "share_of_its_oxygens_on_Hf": 0.58}}, "Si_O_Si_bridges": 43, "oxygens_on_one_Si": 10, "O_O_bonds": 0}, "structure_from_the_learned_potentials": {"cell_angstrom": [10.5, 10.5, 29.0], "elements": "O O O O O O O O O O Si O O Si O Si O Si Si Si O O Si O Si Si O O O O O O O O O Si Si Si Si O O O O Si Si Si Si O O O O O O Si O Si Si Si O Si Si O O O Si O O O O O O O Hf O O Hf O O O Hf Hf O Hf O Hf Hf Hf Hf O Hf O O Hf O O O Hf Hf Hf O O O O O O O O O O O O Hf Hf O Hf Hf O O O Hf O O Hf O O O O O Hf O O O O O O Hf O O Hf O O O O Hf Sc O In O O O O O Sc In O O In In Sc Sc O O O O", "tags": "00000010100110011001011100111000000101111111001101010010101110101011111111121122221111221121212211222221111222121122121111112121212212212211222211111111111111111111", "positions_angstrom": [[5.554, 1.892, 6.278], [6.562, 4.452, 5.77], [10.26, 9.547, 7.715], [0.335, 1.472, 8.834], [4.855, 10.169, 7.642], [3.696, 0.195, 5.302], [8.466, 2.048, 11.708], [0.95, 10.071, 5.388], [1.592, 8.237, 12.296], [6.982, 8.707, 7.743], [5.445, 3.518, 6.572], [0.627, 5.797, 12.667], [4.149, 0.707, 11.58], [2.313, 3.588, 6.206], [0.058, 5.784, 7.981], [3.552, 6.688, 9.277], [4.002, 4.053, 11.034], [0.138, 5.9, 6.366], [1.889, 1.726, 8.438], [4.462, 6.161, 14.046], [4.656, 7.613, 8.548], [1.984, 7.1, 9.173], [1.409, 7.018, 13.4], [7.926, 3.414, 9.425], [2.177, 0.62, 5.762], [10.296, 10.442, 9.044], [7.584, 3.34, 13.84], [1.703, 0.352, 12.509], [6.384, 1.463, 10.247], [8.821, 9.131, 5.685], [3.919, 3.954, 6.114], [5.776, 3.847, 8.162], [0.394, 7.495, 6.017], [2.238, 0.575, 7.37], [6.264, 9.827, 5.502], [5.649, 0.277, 11.084], [7.304, 8.705, 6.13], [3.238, 0.813, 12.916], [0.794, 5.977, 9.404], [10.243, 3.072, 13.339], [8.762, 0.565, 9.522], [6.266, 5.404, 10.269], [4.016, 6.672, 10.834], [2.937, 3.924, 9.787], [7.601, 5.665, 6.212], [6.919, 4.729, 8.966], [7.948, 1.911, 10.12], [5.181, 7.425, 14.622], [7.612, 5.646, 7.834], [3.582, 5.118, 8.78], [9.173, 5.46, 5.766], [1.447, 0.262, 15.703], [2.057, 3.175, 7.753], [10.387, 9.056, 6.173], [0.648, 9.738, 10.229], [5.102, 0.3, 6.158], [4.929, 5.382, 11.222], [5.566, 8.991, 8.508], [1.452, 4.6, 10.02], [0.815, 9.603, 11.872], [8.789, 3.35, 12.753], [7.103, 7.134, 5.675], [5.292, 5.569, 12.764], [1.957, 2.213, 5.339], [9.706, 6.008, 11.876], [1.336, 4.87, 5.856], [5.63, 9.5, 10.045], [8.853, 4.642, 11.789], [3.893, 10.356, 14.079], [10.119, 6.488, 10.371], [2.814, 2.254, 9.696], [6.435, 10.454, 12.454], [1.428, 2.954, 18.117], [9.466, 0.939, 14.789], [8.443, 6.873, 19.991], [1.393, 7.168, 22.166], [4.899, 6.887, 19.982], [6.736, 1.585, 18.102], [8.392, 5.802, 23.642], [10.143, 4.503, 23.271], [4.895, 1.918, 22.169], [4.895, 5.799, 23.638], [10.158, 5.403, 19.568], [9.965, 1.421, 17.878], [8.928, 7.613, 14.55], [8.61, 8.025, 18.13], [6.641, 9.751, 23.268], [6.645, 4.506, 23.269], [8.461, 1.631, 20.057], [6.622, 0.368, 19.627], [6.641, 8.279, 21.876], [1.477, 4.365, 19.66], [1.392, 1.917, 22.17], [3.157, 6.862, 18.022], [1.391, 8.608, 23.691], [8.391, 0.55, 23.645], [4.785, 8.177, 18.012], [10.19, 0.275, 19.594], [10.141, 9.753, 23.269], [3.144, 3.028, 21.884], [10.143, 3.029, 21.883], [8.39, 8.608, 23.688], [4.896, 3.359, 23.695], [2.958, 9.367, 17.961], [1.439, 6.824, 20.09], [5.082, 4.382, 19.504], [10.091, 3.97, 18.054], [4.889, 0.549, 23.641], [10.143, 8.278, 21.879], [3.143, 8.28, 21.879], [4.744, 4.93, 15.133], [8.392, 7.167, 22.163], [3.28, 5.406, 19.47], [10.422, 9.345, 18.14], [4.892, 7.167, 22.164], [3.144, 4.503, 23.271], [1.288, 1.638, 19.93], [1.393, 5.798, 23.639], [5.028, 9.604, 19.413], [6.635, 5.68, 19.515], [6.66, 7.204, 18.036], [1.457, 9.569, 20.015], [1.462, 8.086, 18.568], [3.013, 1.488, 18.06], [8.394, 3.36, 23.695], [8.211, 9.635, 19.311], [10.14, 5.75, 21.683], [4.681, 2.092, 16.183], [8.393, 1.916, 22.17], [3.188, 4.047, 17.833], [1.392, 3.356, 23.698], [3.135, 0.501, 21.684], [8.262, 4.366, 19.747], [3.143, 5.752, 21.684], [10.138, 0.5, 21.685], [3.132, 0.233, 19.593], [4.892, 8.607, 23.692], [6.64, 0.501, 21.684], [8.367, 2.9, 18.364], [4.846, 1.6, 20.017], [1.39, 0.548, 23.643], [6.644, 5.751, 21.681], [6.645, 3.03, 21.881], [3.141, 9.754, 23.269], [8.406, 0.267, 13.202], [8.817, 7.085, 12.631], [3.47, 0.285, 16.211], [7.7, 9.187, 14.197], [2.862, 6.365, 13.832], [6.898, 4.081, 17.447], [0.489, 7.55, 14.622], [5.123, 9.429, 16.47], [4.924, 2.76, 18.129], [5.696, 9.344, 14.33], [1.435, 3.034, 16.015], [8.895, 8.745, 16.329], [3.353, 3.443, 15.407], [6.909, 4.521, 15.374], [10.124, 10.433, 16.333], [0.808, 1.87, 14.384], [2.868, 2.22, 13.665], [9.859, 9.748, 12.488], [8.11, 6.126, 15.436], [10.284, 6.808, 18.108]]}, "structure_after_r2SCAN": {"cell_angstrom": [10.5, 10.5, 29.0], "elements": "O O O O O O O O O O Si O O Si O Si O Si Si Si O O Si O Si Si O O O O O O O O O Si Si Si Si O O O O Si Si Si Si O O O O O O Si O Si Si Si O Si Si O O O Si O O O O O O O Hf O O Hf O O O Hf Hf O Hf O Hf Hf Hf Hf O Hf O O Hf O O O Hf Hf Hf O O O O O O O O O O O O Hf Hf O Hf Hf O O O Hf O O Hf O O O O O Hf O O O O O O Hf O O Hf O O O O Hf Sc O In O O O O O Sc In O O In In Sc Sc O O O O", "tags": "00000010100110011001011100111000000101111111001101010010101110101011111111121122221111221121212211222221111222121122121111112121212212212211222211111111111111111111", "positions_angstrom": [[5.554, 1.892, 6.278], [6.562, 4.452, 5.77], [10.26, 9.547, 7.715], [0.335, 1.472, 8.834], [4.855, 10.169, 7.642], [3.696, 0.195, 5.302], [8.575, 2.046, 11.651], [0.95, 10.071, 5.388], [1.731, 8.236, 12.237], [6.982, 8.707, 7.743], [5.445, 3.518, 6.572], [0.723, 5.829, 12.642], [4.261, 0.692, 11.503], [2.313, 3.588, 6.206], [0.058, 5.784, 7.981], [3.567, 6.675, 9.272], [4.025, 4.025, 11.003], [0.138, 5.9, 6.366], [1.889, 1.726, 8.438], [4.584, 6.124, 14.03], [4.656, 7.613, 8.548], [2.007, 7.098, 9.153], [1.543, 7.037, 13.357], [7.959, 3.43, 9.403], [2.177, 0.62, 5.762], [10.296, 10.442, 9.044], [7.789, 3.233, 13.839], [1.834, 0.34, 12.446], [6.447, 1.484, 10.215], [8.821, 9.131, 5.685], [3.919, 3.954, 6.114], [5.776, 3.847, 8.162], [0.394, 7.495, 6.017], [2.238, 0.575, 7.37], [6.264, 9.827, 5.502], [5.762, 0.272, 11.043], [7.304, 8.705, 6.13], [3.378, 0.768, 12.846], [0.822, 5.978, 9.383], [10.423, 2.996, 13.237], [8.775, 0.552, 9.501], [6.29, 5.4, 10.271], [4.031, 6.641, 10.832], [2.945, 3.914, 9.772], [7.601, 5.665, 6.212], [6.919, 4.729, 8.966], [8.005, 1.925, 10.086], [5.366, 7.38, 14.541], [7.612, 5.646, 7.834], [3.595, 5.109, 8.768], [9.173, 5.46, 5.766], [1.696, 0.184, 15.597], [2.057, 3.175, 7.753], [10.387, 9.056, 6.173], [0.698, 9.747, 10.202], [5.102, 0.3, 6.158], [4.946, 5.349, 11.203], [5.566, 8.991, 8.508], [1.468, 4.602, 10.011], [0.928, 9.598, 11.832], [8.957, 3.31, 12.709], [7.103, 7.134, 5.675], [5.337, 5.477, 12.739], [1.957, 2.213, 5.339], [9.796, 6.015, 11.855], [1.336, 4.87, 5.856], [5.712, 9.484, 10.037], [8.97, 4.632, 11.795], [4.039, 10.264, 13.96], [10.168, 6.508, 10.359], [2.816, 2.243, 9.691], [6.575, 10.462, 12.401], [1.739, 2.759, 18.02], [9.683, 0.891, 14.773], [8.778, 6.642, 19.85], [1.746, 6.918, 22.024], [5.237, 6.66, 19.848], [7.075, 1.395, 17.964], [8.745, 5.552, 23.5], [10.496, 4.253, 23.129], [5.248, 1.668, 22.027], [5.248, 5.549, 23.496], [10.484, 5.201, 19.429], [10.301, 1.236, 17.776], [9.063, 7.599, 14.49], [8.931, 7.826, 18.029], [6.994, 9.501, 23.126], [6.998, 4.256, 23.127], [8.797, 1.419, 19.917], [6.962, 0.161, 19.484], [6.994, 8.029, 21.734], [1.802, 4.152, 19.542], [1.745, 1.667, 22.028], [3.508, 6.677, 17.883], [1.744, 8.358, 23.549], [8.744, 0.3, 23.504], [5.119, 7.999, 17.809], [10.53, 0.057, 19.46], [10.494, 9.503, 23.127], [3.497, 2.778, 21.743], [10.496, 2.779, 21.741], [8.743, 8.358, 23.546], [5.249, 3.109, 23.554], [3.271, 9.179, 17.811], [1.785, 6.602, 19.94], [5.397, 4.16, 19.39], [10.41, 3.782, 17.934], [5.242, 0.299, 23.499], [10.496, 8.028, 21.737], [3.496, 8.03, 21.737], [4.912, 4.923, 15.138], [8.745, 6.917, 22.022], [3.609, 5.213, 19.335], [10.754, 9.145, 17.995], [5.245, 6.917, 22.022], [3.497, 4.253, 23.129], [1.637, 1.409, 19.799], [1.746, 5.548, 23.498], [5.381, 9.389, 19.241], [6.953, 5.452, 19.36], [6.977, 7.021, 17.907], [1.802, 9.342, 19.882], [1.794, 7.885, 18.429], [3.35, 1.3, 17.936], [8.746, 3.11, 23.554], [8.557, 9.424, 19.215], [10.493, 5.5, 21.542], [4.978, 1.989, 16.035], [8.746, 1.666, 22.029], [3.506, 3.86, 17.715], [1.745, 3.106, 23.557], [3.488, 0.251, 21.543], [8.59, 4.142, 19.633], [3.496, 5.502, 21.543], [10.491, 0.25, 21.544], [3.48, 0.013, 19.449], [5.245, 8.357, 23.55], [6.993, 0.251, 21.543], [8.698, 2.706, 18.243], [5.191, 1.37, 19.873], [1.743, 0.298, 23.501], [6.997, 5.501, 21.539], [6.998, 2.78, 21.74], [3.494, 9.504, 23.127], [8.557, 0.3, 13.189], [8.886, 7.092, 12.58], [3.718, 0.166, 16.09], [7.874, 9.2, 14.148], [2.982, 6.377, 13.831], [7.194, 3.947, 17.38], [0.627, 7.6, 14.569], [5.408, 9.351, 16.341], [5.262, 2.568, 18.002], [5.87, 9.299, 14.198], [1.689, 2.935, 15.94], [9.055, 8.673, 16.274], [3.61, 3.344, 15.341], [7.093, 4.464, 15.326], [10.388, 10.278, 16.222], [1.0, 1.819, 14.327], [3.061, 2.174, 13.602], [9.995, 9.732, 12.497], [8.294, 6.068, 15.352], [10.609, 6.612, 17.969]]}, "run_times": ["melt and quench of 2 cells with the learned potential PET-MAD, 64 runs (164 atoms): 2,557 to 7,213 s each on 4 vCPUs (AMD EPYC, Intel Xeon).", "r²SCAN relaxation, 128 runs (164 atoms): 101 to 719 s each on 16 vCPUs (AMD EPYC, Intel Xeon).", "HSE06 single point, 4 runs (164 atoms): 594 to 761 s each on 16 vCPUs (AMD EPYC, Intel Xeon)."]}